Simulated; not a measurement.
{"material": "amorphous Al₆₇Hf₁₇La₁₆ oxide", "nominal_atomic_percent": {"Al": 25.92, "Hf": 6.58, "La": 6.19, "O": 61.32}, "how_its_cells_were_made": "The learned potential PET-MAD-S 1.6 cooled 6 melts of about 100 atoms (starting temperature 2800 to 3600 K) at 62 to 79 K/ps, with its pressure corrected to DFT's, to 45% of their starting temperature, and then to 300 K in a few ps. VASP, in r²SCAN+rVV10 without spin, then relaxed each glass's atoms and volume at 0 K. Springs kept the hot anions from pairing. So fast a quench leaves more disorder than a real glass has, and the composition may really crystallise or unmix.", "cell": "Number 4 of 6. One cell's values scatter about the glass's.", "atoms_in_the_cell": {"Al": 25, "Hf": 6, "La": 7, "O": 60}, "structure": {"method": "A learned potential's quench, last relaxed in r²SCAN+rVV10 by our DFT code.", "cubic_cell_side_angstrom": 10.627, "positions_angstrom": {"Al": [[5.52, 3.2, 2.68], [7.2, 9.43, 10.48], [8.57, 0.31, 3.73], [3.24, 9.11, 0.77], [7.46, 2.89, 4.86], [7.98, 5.47, 6.17], [6.73, 4.13, 8.53], [2.24, 0.8, 9.83], [0.04, 7.13, 5.98], [9.42, 2.37, 7.84], [6.05, 0.42, 2.23], [2.66, 2.98, 4.33], [2.05, 6.29, 10.49], [5.56, 8.03, 2.17], [1.22, 7.65, 2.62], [4.86, 4.11, 6.12], [0.72, 3.7, 10.08], [3.05, 1.46, 6.82], [10.6, 0.51, 6.2], [6.6, 5.72, 0.95], [6.88, 1.36, 8.45], [8.73, 8.19, 2.0], [5.84, 0.82, 5.55], [10.58, 9.28, 4.24], [10.58, 3.77, 5.46]], "Hf": [[5.06, 7.22, 9.34], [3.76, 5.59, 2.34], [2.22, 5.48, 7.33], [5.06, 7.19, 5.45], [9.92, 10.14, 9.56], [3.45, 10.1, 4.07]], "La": [[9.04, 6.47, 9.61], [8.33, 2.48, 0.68], [10.12, 5.08, 2.54], [2.84, 9.08, 7.56], [1.0, 1.32, 2.06], [7.86, 9.0, 6.94], [4.1, 3.33, 10.01]], "O": [[6.54, 8.41, 5.23], [8.8, 4.12, 5.19], [7.79, 0.79, 2.28], [9.56, 0.57, 7.8], [8.0, 5.19, 7.9], [7.7, 1.09, 5.04], [0.35, 7.5, 4.3], [10.26, 0.58, 4.28], [1.9, 6.02, 2.85], [6.48, 2.67, 9.65], [1.88, 4.06, 8.64], [1.86, 2.36, 10.54], [3.13, 3.05, 6.04], [5.09, 3.98, 7.86], [7.23, 7.21, 1.96], [1.69, 0.41, 6.44], [9.55, 8.42, 8.6], [6.19, 9.55, 1.28], [8.79, 8.94, 0.42], [7.72, 2.66, 7.53], [10.23, 9.35, 5.97], [4.93, 6.84, 3.42], [8.95, 9.23, 3.4], [5.47, 4.51, 1.55], [0.48, 5.54, 10.33], [10.54, 3.36, 1.25], [2.96, 4.97, 0.59], [7.67, 0.28, 9.64], [0.51, 5.26, 6.17], [2.73, 1.35, 3.71], [4.04, 9.06, 2.38], [10.05, 0.73, 0.51], [6.28, 5.34, 5.69], [0.95, 3.46, 4.05], [2.64, 0.11, 0.76], [6.84, 8.17, 9.34], [5.27, 1.84, 1.61], [1.34, 7.33, 7.18], [8.25, 5.01, 0.86], [3.72, 5.52, 5.99], [8.92, 6.91, 6.1], [10.48, 2.38, 6.44], [3.46, 8.49, 5.24], [3.96, 3.84, 3.45], [9.83, 3.14, 9.31], [4.13, 0.4, 5.92], [1.43, 9.43, 3.17], [6.34, 0.3, 7.2], [4.96, 6.91, 0.88], [2.07, 7.76, 0.9], [6.22, 5.47, 9.78], [4.92, 7.69, 7.43], [3.04, 6.5, 9.01], [7.2, 3.28, 3.18], [5.46, 0.13, 3.86], [10.21, 7.28, 1.86], [3.38, 1.27, 8.55], [1.23, 10.16, 9.16], [5.77, 2.69, 5.41], [4.05, 8.91, 9.84]]}}, "density": {"method": "The volume that VASP's r²SCAN+rVV10 gave after the learned potential's quench.", "known_error": "It was 4% from the measured density (root mean square) in 45 oxide glasses and dense films.", "g_per_cm3": 5.09}, "thermal_conductivity": {"method": "Calculated by the harmonic theory of Allen and Feldman, in r²SCAN+rVV10 without spin, by our plane-wave PAW DFT code. That relaxed the cell's atoms again at its volume, to 0.003 eV/Å, and found its force constants by perturbation theory, at 500 eV and Γ. They were interpolated to 4×4×4 wavevectors, with the long-ranged forces of the Born charges. A mode's diffusivity sums its couplings to the others by the heat flux, and we gave that sum's delta function a Gaussian's standard deviation of 1.3 meV, which is four spacings of the lower half of the modes. The modes have Bose–Einstein statistics, and the structure is frozen at every temperature. Anharmonicity, the long free paths of sound waves, any electrons' heat and a film's interfaces are left out.", "known_error": "It usually reads low, and it failed its check on films. For about 55 bulk oxide glasses at room temperature, it gave a median 0.8 of the measured value, and 0.65 to 1.1 for eight in ten. About a quarter of those were measured as diffusivities, which we multiplied by our own heat capacities. For 19 oxide and nitride films the median was 0.8 too, but that range was 0.5 to 1.6, and it predicted the changes between one laboratory's films no better than assuming none. In–Zn and In–Ga–Zn oxides read 0.45 to 0.75, and no oxide of Hf or Zr could be checked. Other temperatures are nearly unchecked, and the cold values can be much lower still, as Si₃N₄'s was at 100 K.", "cautions": ["Some of these results are doubtful; see the notes after them."], "at_300_k_w_per_m_k": 0.946, "along_x_y_and_z_at_300_k_w_per_m_k": [0.948, 0.989, 0.9], "by_temperature_w_per_m_k": {"100 K": 0.407, "150 K": 0.6, "200 K": 0.75, "250 K": 0.863, "300 K": 0.946, "400 K": 1.05, "500 K": 1.12, "600 K": 1.15}, "notes_on_the_results": {"cautions": ["In this cell, some interpolated modes away from Γ are imaginary, and are left out.", "In this cell, halving or doubling the Gaussian changes the value at 100 K by 12%."]}}, "dielectric_response": {"method": "Perturbation theory in r²SCAN+rVV10 by our DFT code, on a shifted 2×2×2 mesh, with the ions' part from the harmonic modes at Γ. One soft mode can dominate that part in a cell.", "known_error": "These weren't themselves checked against measurements. In 356 oxide cells both constants were a median 2% above those of a method in VASP, whose static constant erred by about 25% against measured oxides. That one was 1.6 to 1.8 times too high for five of nine films with much La or Zr, and only 0.4 to 0.6 of the four highest measured constants, those of Nb₂O₅, SrTa₂O₆, LaLuO₃ and a bismuth borate.", "electronic_dielectric_constant": 3.38, "static_dielectric_constant": 14.0, "mean_born_charges_e": {"Al": 2.78, "Hf": 4.64, "La": 4.06, "O": -2.1}}, "run_times": ["r²SCAN+rVV10 relaxation, perturbation theory with a field and Allen–Feldman sums in our DFT code (98 atoms): 450 s on 16 vCPUs (AMD EPYC)."]}